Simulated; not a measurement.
{"formula": "Mg4Au5In", "space_group": "P4/mmm", "property": "orbital make-up of the electronic states", "method": {"name": "r²SCAN, with Löwdin's projections of the states", "program": "our DFT code", "known_error": "In our tests on 61 crystals, our DFT code and VASP agreed within 0.05 eV on a centre and 1 point on a share nine times in ten, but another choice of orbitals often changes a share by 10 to 60% of itself, and typically moves a centre by 0.1 eV, or by 0.3 for an early metal's d and 0.7 for a metal's p."}, "notes": ["Our DFT code projects the states on free atoms' orbitals, made orthogonal by Löwdin's method, and our own script averages over energy, so counts and shares are approximate.", "A shell's centre is the mean energy of the middle 80% of its filled states, over all its element's atoms, and its marks are the means around their 10% and 90% points. Its count includes its share of the bonds, so a formally empty shell has one too.", "Energies are from the Fermi level, and states are counted down to −12 eV, or −17 for In 5s and In 5p. A shell may have gaps between its marks, so its centre is a mean and needn't be a level. Weight in a distant band can pull a mark far out, and the centre too.", "Densities of states are of both spins, and are converged to about 5%, except beside narrow peaks and in dips. Those at the Fermi level are averaged over about 0.1 eV, so beside a steep edge they take in its tail.", "These states are calculated without spin–orbit coupling, which would split Au 5d and In 5p."], "caution": "Some of these results are doubtful; see the notes after them.", "structure": {"cell": {"a": 3.307, "c": 16.486}, "sites": [["Mg", "2g", 0, 0, 0.0979], ["Mg", "2g", 0, 0, 0.2927], ["Au", "1c", 0.5, 0.5, 0], ["Au", "2h", 0.5, 0.5, 0.1957], ["Au", "2h", 0.5, 0.5, 0.3861], ["In", "1b", 0, 0, 0.5]], "relaxed_in": "r²SCAN", "starting_structure": "a calculated one from the Alexandria database"}, "values": {"filled_shells": {"Au 5d": {"electrons_per_atom": 9.8, "centre_eV": -5.05, "lower_mark_eV": -6.1, "upper_mark_eV": -3.9}, "In 5s": {"electrons_per_atom": 1.3, "centre_eV": -5.54, "lower_mark_eV": -9.2, "upper_mark_eV": -0.8}, "In 5p": {"electrons_per_atom": 2.4, "centre_eV": -4.05, "lower_mark_eV": -7.9, "upper_mark_eV": -0.7}}, "states_at_the_fermi_level_per_eV_per_atom": 0.27, "mean_states_per_eV_per_atom_in_ranges_from_the_fermi_level": {"−1.5 to 0 eV": 0.28, "−0.3 to 0 eV": 0.28, "0 to 0.3 eV": 0.27, "0 to 1.5 eV": 0.27}, "shares_at_the_fermi_level_percent": {"In 5p": 13, "Au 5d": 9, "In 5s": 6, "the rest": 72}, "states_at_the_fermi_level_per_eV_per_atom_of_its_element": {"Au 5d": 0.051, "In 5s": 0.17, "In 5p": 0.34}}, "ground_state": {"method": "r²SCAN", "program": "our DFT code", "energy_above_hull_meV_per_atom": 23, "magnetic_order": "none"}, "notes_on_the_results": {"notes": ["Within 1.5 eV of the Fermi level the density of states, per eV and atom and averaged over about 0.1 eV, is highest (0.30) at the lower end of that range. Within 1.5 eV of the Fermi level it is lowest (0.25) at +0.90 eV.", "The rest of the states lies in shells that aren't named, such as most elements' outer s, or in no orbital, as between the atoms. At the Fermi level it is so large that the named shells are a poor description. Most metals' empty p shells aren't projected on, so their neighbours' counts and shares take in part of that weight."]}, "run_times": {"this_property": ["Our DFT code, r²SCAN single point with density of states (10 atoms, 363 k-points, 1,600-point k-mesh for the density of states): 21 s on 16 vCPUs (AMD EPYC)."]}}